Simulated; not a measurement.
{"material": "amorphous SiO₂/largely crystalline HfO₂ with an oxide layer of 50% Sn and 50% W, at 10.9×10¹⁴ cations/cm²", "family": "thinner and thicker dipole layers between amorphous silica and largely crystalline hafnia", "design": {"dopant": "W", "codopant": "Sn", "share": 50, "cations": 12}, "added_cations_1e14_per_cm2": {"Sn": 5.44, "W": 5.44}, "method": "Learned potentials made this structure. NEP89 quenched the two films, and PET-MAD relaxed them, and then, with every mass set to 25 u, melted the middle of the stack at 5000 K, held it at 3200 K for 4.5 ps, cooled it to 1400 K in 9 ps and then to 100 K, and relaxed it. r²SCAN at 500 eV (PAW, Γ point, dipole correction) then relaxed it for up to 12 steps, towards 0.12 eV/Å. Atoms tagged 0 stayed where the potentials put them, and those tagged 2 moved as one body. The undoped stacks' and crystalline oxides' values were calculated beforehand in the DFT code, with the same PAW files. A threshold shift is the vacuum step of a blank, which is the same stack with a layer of HfO₂, less this stack's. The blank's layer has as many cations as this one. What HSE06 adds to the blank is taken from a blank with eight. No cell was tested for whether bonds still join the silica to the hafnia.", "check_against_measurements": "At this dose the method failed its check. With La, Al and Y, mean shifts from the blank were 0.37 V off, where predicting no shift gives 0.29, though the three came out in the measured order. From the stack with no layer, which wasn't the check's zero, they were 0.20 V off. The measured values were interpolated or scaled from other doses, and the other elements and quantities are unchecked at this one. No measured shift was compared for Sn. No measured shift was compared for W.", "limits": "There is no silicon channel, gate metal or fixed charge, and the layer was put at the interface by hand. The potentials have no explicit long-range electrostatics. PET-MAD's energies favour large dipoles more than r²SCAN's do, so it probably exaggerates differences between layers. The slab's free faces can set its gap. The melt's height is fixed by an assumed volume for each oxide, which the added thickness mostly repeats.", "note": "This is one small glass. Its step scatters from glass to glass by 0.6 to 1.2 V, depending on the layer, so only the mean of many is a prediction. A state's shares are as the DFT code divides it among the atoms, and another division would give other shares.", "zero_of_the_shifts": "The blank only adds HfO₂ to HfO₂, which should shift nothing, yet its vacuum step lies 0.41 ± 0.05 V from that of the stack with no layer, for an unknown cause. So the zero of these shifts is unsure by about that much, and those from the blank were mostly more negative than the measured ones.", "threshold_shift_of_all_cells_V": {"mean": -0.424, "standard_error": 0.084, "cells": 115, "mean_from_the_stack_with_no_layer": -0.031}, "r2SCAN": {"vacuum_step_hafnia_less_silica_eV": -0.502, "slab_gap_eV": 2.237, "highest_filled_state_shares": {"O": 0.96, "Si": 0.0, "Hf": 0.04, "Sn": 0.0, "W": 0.0}, "lowest_empty_state_shares": {"O": 0.49, "Si": 0.0, "Hf": 0.03, "Sn": 0.19, "W": 0.28}, "threshold_shift_V": -0.907, "largest_force_left_eV_per_angstrom": 0.09, "dopants": {"Sn": {"effective_coordination_number": 5.56, "oxygen_bond_angstrom": 2.085, "share_of_its_oxygens_on_Si": 0.04, "share_of_its_oxygens_on_Hf": 0.6}, "W": {"effective_coordination_number": 4.29, "oxygen_bond_angstrom": 1.821, "share_of_its_oxygens_on_Si": 0.2, "share_of_its_oxygens_on_Hf": 0.24}}, "Si_O_Si_bridges": 45, "oxygens_on_one_Si": 6, "O_O_bonds": 0}, "structure_from_the_learned_potentials": {"cell_angstrom": [10.5, 10.5, 32.0], "elements": "O O Si O O O O O O O Si O O O Si Si O O Si Si O O Si Si O O Si O Si Si O Si Si Si Si Si O Si Si O Si O Si O O O O O Si O O O O O O Si O O O O O O O Si O O Si O O O O O Hf O O Hf O O O O O Hf Hf Hf O Hf O O O O Hf O O O Hf O O Hf Hf O O O O O O O Hf O O O Hf Hf Hf O O O O O O O O Hf O O O Hf Hf Hf O Hf O Hf O O Hf O O O O Hf Hf Hf O O O O O O O O O O Sn O O O O Sn O W W W O O O O O W O Sn Sn O O O Sn Sn O O O O W O O W O O", "tags": "010111010010110100001001011111000111000000000101000011110111110111111000211212212211112222212211112211211212211121122121221121121222211211221221111111111111111111111111111111111111111111", "positions_angstrom": [[8.918, 8.432, 8.457], [3.118, 1.692, 11.687], [9.775, 1.052, 7.223], [7.544, 9.758, 10.247], [9.952, 8.761, 10.803], [5.542, 0.729, 11.146], [4.837, 8.443, 8.055], [9.192, 6.542, 12.917], [6.283, 1.078, 8.671], [0.777, 1.049, 6.636], [3.091, 8.595, 12.838], [5.702, 6.305, 5.627], [0.698, 0.43, 11.203], [4.896, 6.665, 10.076], [7.134, 6.383, 6.499], [0.776, 8.801, 14.618], [3.78, 4.45, 5.372], [2.109, 9.531, 5.511], [1.842, 8.138, 6.352], [5.511, 2.351, 8.025], [4.606, 5.008, 15.58], [2.535, 3.349, 7.325], [4.111, 5.93, 6.022], [8.701, 3.293, 10.454], [6.579, 3.515, 7.802], [2.337, 8.449, 14.277], [0.448, 1.48, 10.008], [2.739, 5.957, 11.486], [0.522, 9.424, 11.755], [8.586, 8.511, 10.01], [4.159, 5.885, 7.646], [8.142, 3.76, 7.524], [2.794, 3.078, 8.894], [2.522, 2.662, 12.85], [1.593, 4.926, 11.045], [9.125, 5.947, 11.406], [8.94, 2.442, 6.924], [2.239, 0.499, 6.209], [9.228, 8.556, 6.866], [8.087, 7.658, 6.097], [5.133, 6.892, 8.49], [8.111, 5.044, 6.499], [3.501, 2.99, 6.061], [4.367, 2.756, 9.094], [4.866, 2.257, 6.551], [10.218, 2.766, 10.65], [2.849, 6.98, 5.704], [5.195, 5.129, 12.261], [3.508, 9.333, 8.384], [3.264, 0.193, 7.49], [6.653, 6.576, 8.041], [2.259, 8.384, 7.921], [8.219, 7.002, 10.543], [0.163, 5.686, 10.901], [1.568, 3.767, 12.179], [3.985, 0.349, 11.278], [0.204, 7.961, 6.409], [2.182, 4.352, 9.656], [7.742, 1.997, 10.615], [4.282, 7.54, 12.579], [3.814, 10.016, 12.655], [1.899, 8.572, 11.717], [8.663, 4.085, 9.035], [6.823, 0.727, 10.172], [3.587, 9.954, 9.928], [8.4, 4.488, 11.506], [4.315, 6.285, 11.549], [1.86, 1.829, 9.332], [1.679, 2.111, 14.17], [9.102, 10.183, 6.614], [2.8, 1.732, 5.278], [9.939, 0.973, 8.843], [10.366, 8.011, 26.295], [5.074, 10.316, 23.118], [8.435, 3.917, 18.572], [6.865, 2.763, 26.297], [1.167, 2.666, 22.594], [1.618, 4.056, 26.669], [3.366, 1.288, 24.908], [7.462, 6.65, 20.221], [10.364, 9.262, 24.711], [3.366, 2.762, 26.295], [9.97, 2.794, 18.716], [10.317, 8.072, 22.726], [10.421, 9.552, 21.395], [9.458, 10.006, 19.648], [8.616, 1.617, 26.722], [3.366, 6.539, 24.91], [6.867, 6.538, 24.909], [8.614, 9.306, 26.669], [8.616, 5.426, 25.197], [8.771, 0.132, 23.16], [10.366, 6.54, 24.906], [1.614, 1.615, 26.72], [3.224, 9.717, 22.578], [8.318, 7.952, 22.787], [3.408, 4.312, 21.173], [10.394, 4.399, 22.385], [3.366, 8.012, 26.296], [5.115, 1.616, 26.721], [1.551, 0.136, 23.141], [0.428, 9.117, 18.666], [10.365, 1.289, 24.909], [5.833, 8.174, 21.834], [5.441, 10.168, 19.668], [5.116, 6.866, 26.721], [5.02, 4.429, 19.825], [6.865, 9.261, 24.713], [10.365, 4.013, 24.715], [8.714, 0.894, 15.109], [7.019, 9.867, 22.365], [10.354, 1.129, 22.311], [6.867, 8.011, 26.296], [1.886, 5.105, 23.048], [10.394, 6.359, 21.865], [5.111, 4.056, 26.67], [8.612, 4.058, 26.671], [5.028, 2.746, 23.102], [6.866, 1.289, 24.91], [0.298, 1.904, 16.757], [8.618, 6.865, 26.722], [5.116, 0.175, 25.196], [8.394, 5.152, 23.056], [2.242, 7.907, 22.7], [3.365, 4.012, 24.711], [3.165, 3.127, 22.752], [6.952, 2.972, 22.626], [1.614, 0.176, 25.194], [5.108, 5.863, 23.071], [5.115, 5.426, 25.197], [5.115, 9.306, 26.67], [8.614, 0.177, 25.196], [6.865, 4.011, 24.713], [3.332, 1.227, 21.442], [3.32, 6.322, 22.018], [1.614, 9.306, 26.667], [0.683, 9.97, 15.742], [9.105, 2.771, 22.438], [3.366, 9.26, 24.712], [10.366, 2.762, 26.297], [2.302, 8.54, 18.983], [1.615, 5.426, 25.197], [1.614, 6.866, 26.722], [6.518, 4.271, 21.184], [9.545, 5.078, 15.274], [10.136, 1.368, 20.278], [4.224, 7.928, 18.427], [0.856, 4.024, 17.617], [1.74, 4.67, 15.367], [3.128, 2.511, 16.548], [0.34, 4.059, 20.262], [2.851, 0.207, 18.557], [7.996, 5.874, 18.422], [4.729, 6.361, 20.486], [9.022, 0.954, 18.1], [8.742, 9.223, 16.783], [5.936, 5.362, 18.211], [6.996, 6.41, 22.226], [5.283, 7.505, 16.012], [5.274, 4.357, 14.041], [6.79, 8.468, 16.326], [4.027, 0.745, 19.784], [7.697, 8.135, 14.653], [0.045, 9.404, 13.3], [7.945, 6.544, 16.486], [10.116, 6.214, 18.242], [7.767, 9.435, 20.458], [1.638, 2.924, 15.888], [3.775, 3.375, 13.571], [4.256, 6.229, 17.251], [0.505, 5.972, 16.405], [3.222, 9.294, 20.615], [6.88, 1.258, 21.737], [10.483, 7.474, 15.147], [1.461, 5.322, 19.154], [5.83, 8.077, 19.807], [3.374, 4.856, 18.502], [6.312, 3.049, 14.309], [6.94, 5.542, 14.138], [2.078, 6.871, 20.204], [8.409, 6.369, 14.612], [2.121, 6.842, 17.334], [6.97, 8.018, 18.157], [9.584, 0.243, 16.399], [6.217, 10.069, 16.282], [4.65, 2.373, 19.344]]}, "structure_after_r2SCAN": {"cell_angstrom": [10.5, 10.5, 32.0], "elements": "O O Si O O O O O O O Si O O O Si Si O O Si Si O O Si Si O O Si O Si Si O Si Si Si Si Si O Si Si O Si O Si O O O O O Si O O O O O O Si O O O O O O O Si O O Si O O O O O Hf O O Hf O O O O O Hf Hf Hf O Hf O O O O Hf O O O Hf O O Hf Hf O O O O O O O Hf O O O Hf Hf Hf O O O O O O O O Hf O O O Hf Hf Hf O Hf O Hf O O Hf O O O O Hf Hf Hf O O O O O O O O O O Sn O O O O Sn O W W W O O O O O W O Sn Sn O O O Sn Sn O O O O W O O W O O", "tags": "010111010010110100001001011111000111000000000101000011110111110111111000211212212211112222212211112211211212211121122121221121121222211211221221111111111111111111111111111111111111111111", "positions_angstrom": [[8.918, 8.432, 8.457], [3.217, 1.774, 11.658], [9.775, 1.052, 7.223], [7.603, 9.781, 10.247], [10.019, 8.784, 10.783], [5.588, 0.709, 11.144], [4.837, 8.443, 8.055], [9.423, 6.525, 12.911], [6.283, 1.078, 8.671], [0.777, 1.049, 6.636], [3.181, 8.604, 12.77], [5.702, 6.305, 5.627], [0.787, 0.42, 11.18], [4.937, 6.661, 10.062], [7.134, 6.383, 6.499], [0.968, 8.833, 14.596], [3.78, 4.45, 5.372], [2.109, 9.531, 5.511], [1.842, 8.138, 6.352], [5.511, 2.351, 8.025], [4.928, 5.006, 15.563], [2.535, 3.349, 7.325], [4.111, 5.93, 6.022], [8.735, 3.305, 10.458], [6.579, 3.515, 7.802], [2.494, 8.399, 14.223], [0.465, 1.47, 10.004], [2.899, 5.881, 11.565], [0.614, 9.413, 11.732], [8.639, 8.526, 10.022], [4.159, 5.885, 7.646], [8.142, 3.76, 7.524], [2.794, 3.078, 8.894], [2.668, 2.752, 12.837], [1.691, 4.94, 11.068], [9.249, 5.961, 11.404], [8.94, 2.442, 6.924], [2.239, 0.499, 6.209], [9.228, 8.556, 6.866], [8.087, 7.658, 6.097], [5.133, 6.892, 8.49], [8.111, 5.044, 6.499], [3.501, 2.99, 6.061], [4.367, 2.756, 9.094], [4.866, 2.257, 6.551], [10.238, 2.75, 10.651], [2.849, 6.98, 5.704], [5.47, 5.254, 12.26], [3.508, 9.333, 8.384], [3.264, 0.193, 7.49], [6.653, 6.576, 8.041], [2.259, 8.384, 7.921], [8.303, 7.018, 10.577], [0.279, 5.716, 10.861], [1.601, 3.767, 12.183], [4.018, 0.393, 11.252], [0.204, 7.961, 6.409], [2.238, 4.368, 9.661], [7.746, 2.031, 10.598], [4.417, 7.618, 12.5], [3.79, 10.077, 12.624], [1.973, 8.529, 11.662], [8.663, 4.085, 9.035], [6.858, 0.737, 10.165], [3.601, 9.981, 9.914], [8.503, 4.513, 11.509], [4.456, 6.301, 11.565], [1.866, 1.834, 9.32], [1.953, 2.169, 14.207], [9.102, 10.183, 6.614], [2.8, 1.732, 5.278], [9.939, 0.973, 8.843], [10.813, 8.136, 26.225], [5.515, 10.445, 23.041], [8.869, 3.974, 18.508], [7.313, 2.888, 26.228], [1.611, 2.78, 22.551], [2.066, 4.181, 26.6], [3.813, 1.413, 24.838], [7.882, 6.812, 20.09], [10.811, 9.387, 24.642], [3.813, 2.887, 26.226], [10.408, 2.857, 18.707], [10.742, 8.165, 22.686], [10.879, 9.636, 21.349], [9.906, 10.101, 19.643], [9.063, 1.742, 26.652], [3.813, 6.664, 24.84], [7.314, 6.663, 24.84], [9.062, 9.431, 26.6], [9.063, 5.55, 25.127], [9.21, 0.237, 23.089], [10.814, 6.665, 24.836], [2.062, 1.74, 26.65], [3.667, 9.838, 22.512], [8.746, 8.057, 22.706], [3.844, 4.431, 21.116], [10.838, 4.51, 22.339], [3.813, 8.137, 26.227], [5.563, 1.741, 26.651], [2.007, 0.256, 23.077], [0.8, 9.234, 18.543], [10.812, 1.414, 24.839], [6.258, 8.305, 21.735], [5.841, 10.292, 19.618], [5.564, 6.991, 26.652], [5.429, 4.534, 19.774], [7.312, 9.386, 24.643], [10.812, 4.138, 24.645], [9.219, 1.283, 15.17], [7.444, 10.019, 22.284], [10.802, 1.244, 22.281], [7.314, 8.136, 26.227], [2.336, 5.228, 22.98], [10.846, 6.468, 21.805], [5.559, 4.181, 26.6], [9.06, 4.183, 26.602], [5.483, 2.88, 23.013], [7.313, 1.414, 24.84], [0.821, 1.922, 16.886], [9.065, 6.99, 26.652], [5.563, 0.3, 25.127], [8.82, 5.266, 22.97], [2.703, 8.025, 22.635], [3.813, 4.137, 24.642], [3.607, 3.24, 22.695], [7.401, 3.129, 22.558], [2.062, 0.301, 25.124], [5.555, 6.0, 22.992], [5.563, 5.551, 25.127], [5.562, 9.431, 26.6], [9.062, 0.302, 25.127], [7.313, 4.136, 24.644], [3.754, 1.355, 21.373], [3.749, 6.444, 21.951], [2.061, 9.431, 26.598], [1.006, 10.03, 15.681], [9.557, 2.886, 22.374], [3.813, 9.385, 24.642], [10.813, 2.887, 26.228], [2.698, 8.684, 18.913], [2.062, 5.551, 25.127], [2.062, 6.99, 26.652], [6.969, 4.422, 21.088], [9.866, 5.088, 15.307], [10.616, 1.459, 20.25], [4.579, 8.029, 18.359], [1.249, 4.123, 17.575], [2.086, 4.753, 15.331], [3.563, 2.642, 16.476], [0.78, 4.156, 20.207], [3.246, 0.34, 18.493], [8.39, 5.907, 18.368], [5.149, 6.486, 20.405], [9.402, 1.029, 18.103], [8.987, 9.409, 16.503], [6.325, 5.47, 18.148], [7.429, 6.541, 22.133], [5.589, 7.55, 15.929], [5.506, 4.368, 13.987], [7.067, 8.594, 16.188], [4.435, 0.874, 19.714], [7.947, 8.077, 14.546], [0.193, 9.413, 13.292], [8.275, 6.636, 16.483], [10.486, 6.307, 18.204], [8.189, 9.552, 20.387], [2.025, 3.016, 15.909], [3.913, 3.577, 13.443], [4.611, 6.31, 17.195], [0.851, 6.034, 16.365], [3.617, 9.434, 20.541], [7.347, 1.411, 21.662], [10.699, 7.512, 15.155], [1.85, 5.464, 19.102], [6.222, 8.204, 19.716], [3.754, 4.966, 18.468], [6.402, 2.947, 14.162], [7.255, 5.405, 14.19], [2.48, 7.017, 20.133], [8.685, 6.33, 14.626], [2.474, 6.915, 17.265], [7.26, 8.308, 18.014], [9.962, 0.384, 16.393], [6.423, 10.149, 15.956], [5.063, 2.497, 19.277]]}, "run_times": ["melt and quench of 2 cells with the learned potential PET-MAD, 64 runs (186 atoms): 2,515 to 9,291 s each on 4 vCPUs (AMD EPYC, Intel Xeon).", "r²SCAN relaxation, 127 runs (186 atoms): 167 to 864 s each on 16 vCPUs (AMD EPYC, Intel Xeon).", "HSE06 single point, 4 runs (186 atoms): 613 to 890 s each on 16 vCPUs (AMD EPYC)."]}